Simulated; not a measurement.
{"step": "AlCl3* + NiCl2* → AlCl4* + NiCl*", "face": "NiAl(110)", "about": "Part of a network of reactions for the thermal atomic layer deposition of NiAl on itself. The slab was cut from the crystal at rev-vdW-DF2's lattice (a = 2.881 Å), and is 6.2 Å thick, with its lowest 50% of atoms held and Al and Ni outermost. In rev-vdW-DF2 it had the lowest surface energy of 8 endings of 5 low-index faces that aren't polar, each in its smallest cell, at chemical potentials midway between those of the film's equilibria with its two neighbouring solids. In rev-vdW-DF2's tests of this slab with Cl, CO and an adatom, a finer k-mesh than the energies' moved an energy of adsorption by up to 0.02 eV (1.2%), a wider cell (where the site was the same) by 0.01 eV (1.1%), and more held layers by 0.04 eV (2.9%), where the percentages are of those energies' mean size.", "method": "Plane-wave PAW DFT in our DFT code. rev-vdW-DF2 made the structures and vibrations, from starts that learned potentials proposed, and r²SCAN+rVV10, optB88-vdW and RPBE are single points on those structures. optB88-vdW is close kin to rev-vdW-DF2, so their agreement shows little, and RPBE has no dispersion, so it binds large fragments too weakly. A star marks what is adsorbed. Each fragment is alone in its cell on a clean face, where a film that grows is crowded and rough. Energies are electronic, with no zero-point energy unless they say so. The slab is Al32Ni32, with its lowest 32 atoms held, in a cell of 0.94 nm² by 22.5 Å, with a dipole correction. Its k-mesh is 2×2 shifted for structures and 3×3 for energies, which are extrapolated from a Gaussian smearing of 0.2 eV. Each energy had a search for lower electronic states. rev-vdW-DF2's also tested for a magnet, and the other methods have spin only where it found one. Wavenumbers are with the slab held still, so by the reduced mass the stretch of a bond to one of its atoms is too low, by up to about half where that atom is much the lighter. Reactants and products are each at their lowest found, and apart, from runs that aren't among those timed here. For a metal complex that any cycle doses, a whole silane, H2, O2, O3 and N2O, that is only among the forms in which it lands from the gas. Atoms count as bonded within 1.22 times the sum of their covalent radii plus 0.1 Å, and hollows of different stacking aren't told apart.", "search": "The learned potential PET-MAD began 36 scans and 80 guesses with the bonds half made, and refined the lowest. Another learned potential climbed from 32 copies of the lowest tops. DFT tried 1 of the lowest paths, and a lower one may exist. Moves between sites and conformers are taken to be faster than the step. One calculator jumped between all these structures, which is the likely cause of any warning on its trajectory's energy.", "known_errors": ["Against 15 barriers of small molecules on Ru, Rh, Ir and NiAl, derived from measurements (three are those of functionals that match molecular beams, one of them RPBE), the mean absolute error was 0.41 eV (46% of the mean size) in rev-vdW-DF2, 0.50 (55%) in r²SCAN+rVV10, 0.35 (39%) in optB88-vdW and 0.16 (18%) in RPBE. On average rev-vdW-DF2 put the 7 from the gas 0.56 eV (77%) too low, the 5 splittings on the surface 0.29 eV (31%) too low and the 3 recombinations 0.28 eV (22%) too high. In rev-vdW-DF2, 29 differences between them of over 0.2 eV (0.87 on average) were 58% off, and 86% had the right sign. So rev-vdW-DF2 missed our pass mark (0.2 eV and 25%, with differences under 50% off and 85% right in sign). RPBE met it. Trends between faces are barely tested. No measured case had a halogen, a precursor or a large ligand, or was on Mo or a silicide.", "In all 26 whole reactions that were checked against tabulated enthalpies (of metal halides, carbonyls and RuO₄), all four methods put the way from the gaseous precursor to the film too far uphill, by a mean 1.6 to 1.9 eV a molecule (47% to 57% of the mean size). Their spread doesn't show this error, and how it's shared among the steps is unknown.", "A random 162 steps were searched again on PET-MAD alone, about three times as hard and from another seed. In rev-vdW-DF2 its top was over 0.1 eV lower (about 14% of a typical barrier) in 24, and that much higher in 11. Only 10 of the lower ones were converged saddles that lead to the products, and those were at most 0.5 eV lower.", "As a test of the program alone, VASP made r²SCAN+rVV10 single points on the same structures for 1099 steps of smaller fragments without spin. Its barriers differed from our DFT code's by a mean 0.004 eV (0.6% of their mean size), and by at most 0.03."], "outcome": "On the lowest proposed path DFT couldn't converge this step's saddle, so the barrier is only an estimate, which may be too high or too low. The top is no stationary point: DFT relaxed it with its reacting coordinates held where PET-MAD's path was highest, and with springs on any other bond within the adsorbate that was about to part. ", "reaction_energy_eV": {"rev-vdW-DF2": 0.55, "r²SCAN+rVV10": 0.67, "optB88-vdW": 0.44, "RPBE": 0.4, "range": "0.27 eV, 52% of their mean size (0.23 eV without RPBE)", "signs": "agree"}, "in_rev-vdW-DF2": {"apart": {"AlCl3*": "Al to 2 Al and 1 Ni; Cl to 1 Al (×2)", "NiCl2*": "Ni to 2 Al and 2 Ni; Cl to 1 Al (×2)", "AlCl4*": "Cl to 1 Al (×2)", "NiCl*": "Ni to 2 Al and 2 Ni; Cl to 1 Al"}, "at_the_top": {"bonds_to_the_slab_Å": {"Al1–Ni(s)": [2.39], "Al1–Al(s)": [2.95], "Cl2–Al(s)": [2.5], "Cl3–Ni(s)": [2.34], "Cl3–Al(s)": [2.68], "Ni5–Al(s)": [2.31, 2.35], "Ni5–Ni(s)": [2.55, 2.77], "Cl6–Al(s)": [2.43], "Cl7–Ni(s)": [2.31]}, "own_bonds_Å": {"Al1–Cl2": 2.26, "Al1–Cl3": 2.72, "Al1–Cl4": 2.21, "Al1–Ni5": 2.54, "Cl4–Ni5": 2.35, "Al1–Cl6": 2.24, "Ni5–Cl7": 2.25}, "bader_charge_e": -1.87, "bader_charges_e": {"Al1": 2.15, "Cl2": -0.82, "Cl3": -0.67, "Cl4": -0.7, "Ni5": -0.48, "Cl6": -0.83, "Cl7": -0.51}, "work_function_eV": {"clean": 4.89, "with_it": 5.37}, "d_band_centre_of_the_bonded_atoms_when_clean_eV": -1.53, "largest_move_of_a_slab_atom_Å": 0.17, "wavenumbers_cm-1": "69i 44 54 55 65 96 112 134 135 147 164 168 170 177 207 223 235 266 352 364 444", "structure_Å": "Al1 0.00 0.00 2.21; Cl2 -2.22 -0.01 2.63; Cl3 -0.50 -2.66 2.01; Cl4 1.39 -0.60 3.82; Ni5 2.22 -1.11 1.69; Cl6 0.12 2.22 2.53; Cl7 4.09 -2.21 2.26; Al(s) -2.09 0.08 0.13; Ni(s) 0.47 0.02 -0.13; Al(s) 1.21 -2.36 -0.03; Ni(s) -1.33 -2.34 -0.15; Al(s) 2.95 0.20 -0.07; Ni(s) 3.73 -2.26 -0.02; Al(s) -0.39 2.41 0.16"}}, "notes": ["Past the top further bonds part, to give AlCl3* + NiCl* + Cl*, so the path doesn't end at the equation's products, and any backward rate follows only from detailed balance.", "In rev-vdW-DF2, r²SCAN+rVV10, optB88-vdW the top lies below the reactants or the products, so the barrier is only the rise to the higher of those."], "run_times": ["a search for a fragment's poses with the learned potential PET-MAD (68 atoms): 430 s on 16 vCPUs (AMD EPYC).", "a search for a step's saddles with the learned potential PET-MAD (71 atoms): 2,563 s on 16 vCPUs (AMD EPYC).", "rev-vdW-DF2 search for a saddle and its ends in our DFT code, with the learned potential PET-MAD choosing the steps (71 atoms): 1,964 s on 16 vCPUs (AMD EPYC).", "rev-vdW-DF2 relaxation of a slab in our DFT code (64 atoms): 23 s on 16 vCPUs (AMD EPYC).", "rev-vdW-DF2 single point on a slab in our DFT code, with a search for lower electronic states, 3 runs (64 to 71 atoms): 11 to 296 s each on 16 vCPUs (AMD EPYC).", "r²SCAN+rVV10 single point on a slab in our DFT code, with a search for lower electronic states, 2 runs (64 to 71 atoms): 71 to 120 s each on 16 vCPUs (AMD EPYC).", "optB88-vdW single point on a slab in our DFT code, with a search for lower electronic states, 2 runs (64 to 71 atoms): 18 to 42 s each on 16 vCPUs (AMD EPYC).", "RPBE single point on a slab in our DFT code, with a search for lower electronic states, 2 runs (64 to 71 atoms): 17 to 40 s each on 16 vCPUs (AMD EPYC).", "searches for saddles and their ends with a learned potential, and not DFT (71 atoms): 30 s on one shared H100.", "rev-vdW-DF2 force constants of an adsorbate by finite differences in our DFT code, 2 runs (71 atoms): 191 to 313 s each on 16 vCPUs (AMD EPYC)."]}